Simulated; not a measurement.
{"material": "amorphous SiO₂/largely crystalline HfO₂ with an oxide layer of 75% Sr and 25% V", "family": "dipole layers between amorphous silica and largely crystalline hafnia", "design": {"dopant": "V", "codopant": "Sr", "share": 75}, "added_cations_1e14_per_cm2": {"Sr": 5.44, "V": 1.81}, "method": "Learned potentials made this structure. NEP89 quenched the two films, and PET-MAD relaxed them, and then, with every mass set to 25 u, melted the middle of the stack at 5000 K, held it at 3200 K for 4.5 ps, cooled it to 1400 K in 9 ps and then to 100 K, and relaxed it. r²SCAN at 500 eV (PAW, Γ point, dipole correction) then relaxed it for up to 12 steps, towards 0.12 eV/Å. Atoms tagged 0 stayed where the potentials put them, and those tagged 2 moved as one body. The undoped stacks' and crystalline oxides' values were calculated beforehand in the DFT code, with the same PAW files. A threshold shift is the vacuum step of a blank, which is the same stack with a layer of HfO₂, less this stack's.", "check_against_measurements": "This method missed its check: for six elements, differences between mean shifts were 0.32 V off, where 0.25 was allowed and predicting no change gives 0.44. That supports a large change's direction, and not its size. The other quantities are unchecked. Measured with Sr alone, in other stacks: the most negative of five caps of unknown dose (Kirsch et al., Applied Physics Letters, 2008), whose shifts were 0.25 to 0.6 V in size (Sivasubramani et al., VLSI Symposium 2007). No measured shift was compared for V.", "limits": "There is no silicon channel, gate metal or fixed charge, and the layer was put at the interface by hand. The potentials have no explicit long-range electrostatics. PET-MAD's energies favour large dipoles more than r²SCAN's do, so it probably exaggerates differences between layers. The slab's free faces can set its gap. The melt's height is fixed by an assumed volume for each oxide, which the added thickness mostly repeats.", "note": "This is one small glass. Its step scatters from glass to glass by 0.6 to 1.2 V, depending on the layer, so only the mean of many is a prediction. A state's shares are as the DFT code divides it among the atoms, and another division would give other shares.", "zero_of_the_shifts": "The blank only adds HfO₂ to HfO₂, which should shift nothing, yet its vacuum step lies 0.26 ± 0.05 V from that of the stack with no layer, for an unknown cause. So the zero of these shifts is unsure by about that much, and those from the blank were mostly more negative than the measured ones.", "threshold_shift_of_all_cells_V": {"mean": -0.966, "standard_error": 0.083, "cells": 128, "mean_from_the_stack_with_no_layer": -0.702}, "r2SCAN": {"vacuum_step_hafnia_less_silica_eV": -0.064, "slab_gap_eV": 2.101, "highest_filled_state_shares": {"Si": 0.0, "O": 0.93, "Hf": 0.03, "V": 0.0, "Sr": 0.03}, "lowest_empty_state_shares": {"Si": 0.0, "O": 0.24, "Hf": 0.02, "V": 0.74, "Sr": 0.0}, "threshold_shift_V": -1.562, "largest_force_left_eV_per_angstrom": 1.913, "dopants": {"Sr": {"effective_coordination_number": 5.34, "oxygen_bond_angstrom": 2.526, "share_of_its_oxygens_on_Si": 0.55, "share_of_its_oxygens_on_Hf": 0.45}, "V": {"effective_coordination_number": 3.95, "oxygen_bond_angstrom": 1.72, "share_of_its_oxygens_on_Si": 0.0, "share_of_its_oxygens_on_Hf": 0.62}}, "Si_O_Si_bridges": 45, "oxygens_on_one_Si": 7, "O_O_bonds": 0}, "structure_from_the_learned_potentials": {"cell_angstrom": [10.5, 10.5, 29.0], "elements": "Si Si O O Si O O Si O Si Si Si O O O O Si Si O O O O Si O O O O O Si O Si O O O O O Si O Si O Si O O O O O O O O O Si O Si Si Si Si O Si O O O O O Si Si O O O O O O Si O O O O O O Hf O O O O O Hf O O Hf O Hf O O Hf O O O Hf Hf O Hf Hf O O Hf O O O O Hf Hf O Hf Hf Hf O O O O Hf O O O O O O O Hf O Hf Hf O O Hf O O O O Hf Hf Hf O Hf O O V O V O O O Sr Sr O Sr O Sr O O Sr O O Sr O", "tags": "1001111011100101110100101010010110101001110001111110100011100001001110101122122121122222211111211212222112122221212111122211111121222121212111221111111111111111111", "positions_angstrom": [[7.516, 5.916, 13.486], [10.06, 7.42, 6.188], [2.42, 7.739, 7.327], [3.58, 8.068, 9.712], [9.144, 0.536, 11.698], [0.916, 3.199, 9.591], [8.123, 5.416, 10.133], [6.4, 3.985, 6.735], [6.669, 2.163, 13.167], [3.895, 0.32, 11.266], [7.354, 0.94, 14.068], [7.18, 6.887, 5.882], [9.618, 8.591, 7.24], [7.684, 1.105, 15.604], [2.889, 2.609, 8.251], [0.636, 9.436, 9.492], [10.038, 3.098, 10.655], [7.752, 3.949, 9.473], [6.654, 5.325, 5.792], [0.01, 4.68, 11.143], [2.307, 5.9, 5.531], [6.117, 7.909, 5.152], [7.17, 3.292, 12.109], [0.992, 3.598, 6.725], [4.112, 4.319, 9.876], [8.722, 7.001, 5.322], [9.93, 7.202, 10.351], [6.251, 1.048, 8.299], [8.091, 9.01, 7.605], [6.636, 4.788, 12.606], [3.432, 8.661, 8.177], [2.51, 0.678, 10.402], [5.268, 0.06, 10.391], [0.709, 1.144, 8.172], [6.613, 3.354, 10.51], [4.889, 4.062, 7.304], [9.399, 5.864, 11.094], [2.571, 5.163, 8.005], [4.986, 8.916, 5.776], [1.497, 8.119, 11.566], [1.609, 0.164, 9.119], [9.688, 9.505, 11.619], [0.806, 8.001, 5.284], [0.138, 6.085, 6.949], [6.625, 2.439, 6.154], [6.645, 7.316, 13.389], [6.447, 10.035, 13.854], [8.854, 6.239, 12.564], [7.789, 0.753, 10.776], [9.008, 2.982, 9.383], [3.095, 7.961, 11.337], [2.778, 10.134, 8.17], [0.173, 8.566, 10.765], [1.266, 2.675, 8.06], [3.678, 4.028, 8.371], [6.469, 0.862, 6.674], [3.682, 6.646, 11.965], [6.594, 8.498, 14.59], [8.758, 3.232, 11.914], [7.447, 4.266, 7.934], [7.717, 10.283, 6.618], [4.834, 8.659, 7.383], [3.55, 8.438, 5.09], [6.712, 0.23, 9.66], [1.484, 5.181, 6.78], [7.299, 7.582, 7.368], [10.354, 1.534, 11.198], [7.549, 9.422, 9.089], [8.788, 0.652, 13.279], [5.354, 0.035, 5.749], [3.682, 9.354, 12.016], [2.321, 7.546, 5.712], [2.713, 9.753, 18.227], [7.923, 2.76, 18.332], [3.719, 4.484, 23.859], [6.164, 7.979, 23.907], [7.885, 0.957, 20.237], [6.484, 6.227, 22.095], [7.601, 0.979, 22.374], [0.872, 8.062, 16.354], [3.763, 6.224, 21.898], [7.973, 6.22, 18.193], [2.681, 7.953, 20.187], [9.018, 9.726, 21.898], [7.601, 4.478, 22.381], [8.972, 7.979, 23.855], [3.718, 0.98, 23.85], [2.352, 7.976, 22.376], [6.159, 0.974, 23.9], [1.334, 4.541, 18.536], [8.021, 9.758, 18.242], [10.436, 0.982, 20.042], [9.356, 9.767, 19.782], [5.454, 2.578, 18.257], [8.965, 0.981, 23.851], [2.745, 6.231, 18.11], [1.339, 8.063, 18.227], [10.266, 6.226, 23.484], [0.192, 6.188, 18.245], [2.352, 4.478, 22.381], [5.017, 9.725, 23.478], [6.483, 2.729, 22.092], [1.238, 9.727, 22.096], [6.67, 4.52, 18.471], [2.995, 2.88, 18.047], [6.163, 4.474, 23.91], [10.404, 4.52, 20.055], [9.011, 2.732, 21.898], [5.015, 6.225, 23.486], [2.349, 0.979, 22.379], [3.762, 2.735, 21.9], [9.294, 6.253, 19.782], [7.604, 7.976, 22.38], [4.072, 2.722, 19.83], [1.233, 6.226, 22.089], [10.408, 8.034, 19.832], [5.618, 4.254, 16.528], [7.874, 7.968, 20.214], [9.33, 2.754, 19.799], [8.97, 4.484, 23.856], [3.765, 9.724, 21.894], [1.232, 2.727, 22.089], [2.649, 1.079, 20.149], [5.523, 9.733, 18.232], [2.638, 4.466, 20.186], [3.257, 3.777, 15.573], [1.412, 0.992, 18.47], [7.908, 8.375, 15.509], [10.264, 9.726, 23.485], [4.005, 6.3, 19.731], [0.914, 7.975, 23.906], [0.908, 0.979, 23.908], [5.014, 2.727, 23.485], [5.21, 7.993, 20.032], [0.912, 4.475, 23.906], [7.862, 4.535, 20.218], [3.721, 7.978, 23.849], [4.042, 9.707, 19.746], [10.263, 2.728, 23.483], [6.654, 8.031, 18.586], [5.203, 0.959, 20.049], [6.71, 0.926, 18.599], [6.488, 9.726, 22.087], [9.011, 6.229, 21.898], [1.595, 3.055, 15.519], [4.817, 1.614, 15.869], [4.47, 2.983, 16.671], [5.142, 8.328, 15.298], [1.249, 3.033, 13.925], [3.921, 1.42, 12.404], [9.612, 6.348, 16.029], [4.175, 6.262, 15.986], [0.182, 9.926, 18.138], [5.532, 6.058, 10.663], [0.795, 4.314, 16.369], [2.597, 3.373, 11.579], [5.459, 6.391, 18.133], [0.361, 2.744, 18.404], [3.966, 10.35, 14.446], [5.174, 4.511, 19.852], [7.835, 5.395, 14.915], [9.575, 10.091, 15.939], [1.429, 1.455, 16.247]]}, "structure_after_r2SCAN": {"cell_angstrom": [10.5, 10.5, 29.0], "elements": "Si Si O O Si O O Si O Si Si Si O O O O Si Si O O O O Si O O O O O Si O Si O O O O O Si O Si O Si O O O O O O O O O Si O Si Si Si Si O Si O O O O O Si Si O O O O O O Si O O O O O O Hf O O O O O Hf O O Hf O Hf O O Hf O O O Hf Hf O Hf Hf O O Hf O O O O Hf Hf O Hf Hf Hf O O O O Hf O O O O O O O Hf O Hf Hf O O Hf O O O O Hf Hf Hf O Hf O O V O V O O O Sr Sr O Sr O Sr O O Sr O O Sr O", "tags": "1001111011100101110100101010010110101001110001111110100011100001001110101122122121122222211111211212222112122221212111122211111121222121212111221111111111111111111", "positions_angstrom": [[7.517, 6.103, 13.492], [10.06, 7.42, 6.188], [2.42, 7.739, 7.327], [3.56, 8.035, 9.705], [9.181, 0.708, 11.589], [0.977, 3.271, 9.574], [8.093, 5.584, 10.107], [6.4, 3.985, 6.735], [6.592, 2.364, 12.843], [3.925, 0.311, 11.243], [7.202, 1.191, 13.785], [7.18, 6.887, 5.882], [9.618, 8.591, 7.24], [7.632, 1.604, 15.27], [2.889, 2.609, 8.251], [0.645, 9.489, 9.512], [10.122, 3.286, 10.62], [7.811, 4.088, 9.455], [6.654, 5.325, 5.792], [0.025, 4.916, 10.975], [2.307, 5.9, 5.531], [6.117, 7.909, 5.152], [7.233, 3.537, 11.985], [0.992, 3.598, 6.725], [4.181, 4.416, 9.828], [8.722, 7.001, 5.322], [9.766, 7.424, 10.362], [6.251, 1.048, 8.299], [8.091, 9.01, 7.605], [6.707, 4.992, 12.565], [3.432, 8.661, 8.177], [2.542, 0.699, 10.378], [5.303, -0.031, 10.383], [0.709, 1.144, 8.172], [6.639, 3.53, 10.441], [4.889, 4.062, 7.304], [9.368, 6.03, 11.07], [2.571, 5.163, 8.005], [4.986, 8.916, 5.776], [1.444, 8.058, 11.552], [1.631, 0.198, 9.123], [9.799, 9.696, 11.712], [0.806, 8.001, 5.284], [0.138, 6.085, 6.949], [6.625, 2.439, 6.154], [6.667, 7.484, 13.252], [6.478, 10.275, 13.485], [8.93, 6.363, 12.613], [7.857, 0.837, 10.636], [9.082, 3.156, 9.355], [3.052, 7.988, 11.324], [2.778, 10.134, 8.17], [0.158, 8.675, 10.797], [1.266, 2.675, 8.06], [3.678, 4.028, 8.371], [6.469, 0.862, 6.674], [3.657, 6.702, 12.018], [6.442, 8.809, 14.274], [8.818, 3.468, 11.85], [7.447, 4.266, 7.934], [7.717, 10.283, 6.618], [4.834, 8.659, 7.383], [3.55, 8.438, 5.09], [6.719, 0.225, 9.637], [1.484, 5.181, 6.78], [7.299, 7.582, 7.368], [10.381, 1.699, 11.146], [7.544, 9.401, 9.088], [8.742, 0.959, 13.129], [5.354, 0.035, 5.749], [3.606, 9.37, 11.977], [2.321, 7.546, 5.712], [3.22, 10.6, 17.076], [8.424, 3.586, 17.133], [4.22, 5.303, 22.746], [6.666, 8.797, 22.794], [8.379, 1.806, 19.097], [6.985, 7.045, 20.981], [8.102, 1.797, 21.261], [1.47, 8.816, 15.318], [4.265, 7.042, 20.785], [8.56, 7.025, 17.113], [3.168, 8.788, 19.033], [9.519, 10.545, 20.784], [8.103, 5.296, 21.267], [9.473, 8.798, 22.742], [4.219, 1.798, 22.736], [2.854, 8.794, 21.263], [6.661, 1.793, 22.786], [1.809, 5.342, 17.558], [8.586, 10.524, 17.214], [10.901, 1.804, 18.981], [9.821, 10.537, 18.76], [5.931, 3.388, 17.04], [9.467, 1.799, 22.738], [3.223, 6.982, 17.085], [1.866, 8.802, 17.323], [10.767, 7.045, 22.37], [0.705, 7.002, 17.212], [2.854, 5.296, 21.268], [5.519, 10.543, 22.365], [6.984, 3.547, 20.979], [1.739, 10.546, 20.983], [7.184, 5.381, 17.142], [3.387, 3.582, 16.966], [6.664, 5.292, 22.797], [10.895, 5.304, 19.01], [9.513, 3.55, 20.785], [5.516, 7.044, 22.373], [2.851, 1.797, 21.266], [4.264, 3.553, 20.787], [9.763, 7.045, 18.722], [8.105, 8.795, 21.267], [4.621, 3.513, 18.742], [1.735, 7.045, 20.976], [10.934, 8.798, 18.86], [5.514, 4.977, 15.223], [8.382, 8.768, 19.11], [9.726, 3.572, 18.674], [9.471, 5.303, 22.743], [4.267, 10.543, 20.781], [1.734, 3.546, 20.976], [3.143, 1.881, 19.08], [6.029, 10.514, 17.125], [3.161, 5.228, 19.101], [3.318, 4.004, 14.273], [1.825, 1.781, 17.533], [7.709, 8.832, 15.287], [10.766, 10.544, 22.372], [4.6, 7.049, 18.599], [1.416, 8.793, 22.793], [1.41, 1.797, 22.795], [5.516, 3.546, 22.372], [5.688, 8.772, 18.876], [1.414, 5.293, 22.793], [8.347, 5.33, 19.046], [4.223, 8.796, 22.735], [4.591, 10.498, 18.624], [10.765, 3.546, 22.37], [7.182, 8.788, 17.379], [5.688, 1.776, 18.888], [7.216, 1.709, 17.386], [6.99, 10.544, 20.973], [9.513, 7.047, 20.785], [1.732, 3.612, 14.693], [4.912, 2.064, 15.022], [4.698, 3.564, 15.656], [4.936, 8.7, 14.802], [1.066, 3.508, 13.232], [3.977, 1.448, 12.322], [10.096, 6.939, 15.103], [3.806, 6.668, 14.662], [0.711, 10.609, 17.19], [5.534, 6.197, 10.615], [1.388, 5.213, 15.358], [2.853, 3.384, 11.542], [6.033, 7.078, 17.052], [0.797, 3.556, 17.275], [3.602, 10.617, 14.511], [5.693, 5.254, 18.684], [7.956, 5.662, 14.94], [9.867, 10.701, 15.229], [1.603, 1.968, 15.349]]}, "run_times": ["melt and quench of 2 cells with the learned potential PET-MAD, 64 runs (163 atoms): 2,560 to 5,248 s each on 4 vCPUs (AMD EPYC, Intel Xeon).", "r²SCAN relaxation, 128 runs (163 atoms): 107 to 1,574 s each on 16 vCPUs (AMD EPYC, Intel Xeon).", "HSE06 single point, 4 runs (163 atoms): 439 to 1,027 s each on 16 vCPUs (AMD EPYC, Intel Xeon)."]}